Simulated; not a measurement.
{"formula": "Ga4Al2Sn", "space_group": "P-1", "property": "Bader charges", "method": {"name": "r²SCAN, with Bader's analysis of the density", "program": "our DFT code", "known_error": "In our tests on over 100 crystals, our DFT code's and VASP's mean charges of an element differed by 0.01 e in the median, and by about 0.3 e at most, in perchlorates, where our DFT code's match a calculation with all the electrons."}, "notes": ["A Bader charge is not an oxidation state: in a salt it's usually smaller, and in an alloy it also counts how the atoms share the space.", "Our own script averages the atoms' charges, and gives any maximum of the density on a bond between two like atoms of a non-metal or metalloid to those atoms.", "Electrons between the atoms, as in an electride, count as an atom's unless the density has a maximum there.", "The values leave out spin–orbit coupling.", "The remaining notes are on the crystal's structure and ground state.", "r²SCAN puts grey tin, the reference for Sn, about 0.1 eV per atom too far below white tin, the metal (against the real difference in Mehl et al., arXiv:2010.07168). So a metal's formation energy can be about 0.1 eV too high for each Sn atom, as our fit to measured intermetallics also finds, with a wide scatter. That changes its energy above the hull only where elemental Sn is a competing phase."], "values": {"mean_charges_e": {"Ga": -0.34, "Al": 0.61, "Sn": 0.12}, "mean_basin_volumes_Å3": {"Ga": 19.8, "Al": 14.2, "Sn": 24.6}}, "structure": {"cell": {"a": 5.372, "b": 5.469, "c": 5.581, "alpha": 68.08, "beta": 65.94, "gamma": 65.55}, "sites": [["Ga", "2i", 0.2862, 1.0014, 0.4172], ["Ga", "2i", 0.2971, 0.4098, 0.9899], ["Al", "2i", 0.2576, 0.4919, 0.4889], ["Sn", "1a", 0, 0, 0]], "relaxed_in": "r²SCAN", "starting_structure": "a calculated one from the Alexandria database"}, "ground_state": {"method": "r²SCAN", "program": "our DFT code", "energy_above_hull_meV_per_atom": 145, "magnetic_order": "none"}, "repeats": [{"of": "Bader's analysis", "report": ["The program critic2 divided VASP's r²SCAN density of our DFT code's structure among the atoms by Bader's method.", "Bader charges, in e, as each element's mean: Ga −0.34, Al +0.61 and Sn +0.13."]}], "run_times": {"this_property": ["Our DFT code, r²SCAN single point with Bader charges (7 atoms, 704 k-points): 18 s on 16 vCPUs (AMD EPYC)."]}}